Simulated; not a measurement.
{"formula": "Co3(PO4)2·8H2O", "space_group": "C2/m", "property": "refractive index and optical absorption", "method": {"name": "r²SCAN+U+rVV10 by independent particles, moved to HSE06's gap, without excitons, local fields, phonons or spin–orbit coupling", "program": "dft", "known_error": "We have no test on magnets, and in our tests on 54 other crystals with direct gaps over 1.2 eV, it missed the refractive index measured below the gap by 3% on average."}, "notes": ["In a magnet one shift for all transitions is crude, and those within an ion's own shell, which colour many such crystals, are missing. Local fields would lower the index and the absorption most for light polarised perpendicular to its layers. In our tests on four layered semiconductors, that index less the one within the layers was 0.2 to 0.6 too high, so a large birefringence may be half the real one, and a small one many times too small or of the wrong sign.", "The onsets share the error of HSE06's gap. In our tests on 44 magnetic insulators of 3d metals, HSE06 missed the measured gap, mostly an edge of absorption, by 0.7 eV on average, and was usually too wide.", "Coordinates of k are in the reciprocal axes of the conventional cell.", "The remaining notes are on the crystal's structure and ground state.", "In our tests on oxides, the gap in r²SCAN with a U missed measured ones by 0.5 eV on average, and was about as often too wide as too narrow.", "r²SCAN+U+rVV10 can choose the wrong magnetic order, or give one to a crystal that really has none."], "caution": "The crystal's structure or ground state is in some doubt; see the notes after the results.", "structure": {"cell": {"a": 9.972, "b": 12.962, "c": 4.669, "beta": 104.98}, "sites": [["Co", "2a", 0, 0, 0], ["Co", "4g", 0, 0.3875, 0], ["H", "8j", 0.0343, 0.2145, 0.2795], ["H", "8j", 0.1278, 0.0825, 0.6379], ["H", "8j", 0.1269, 0.2992, 0.4846], ["H", "8j", 0.1905, 0.1299, 0.9549], ["P", "4i", 0.3138, 0, 0.3839], ["O", "4i", 0.156, 0, 0.3765], ["O", "4i", 0.3927, 0, 0.7141], ["O", "8j", 0.1017, 0.1169, 0.8054], ["O", "8j", 0.1009, 0.2702, 0.2833], ["O", "8j", 0.156, 0.4002, 0.7681]], "relaxed_in": "r²SCAN+U+rVV10 (U = 2.3 eV on Co)", "starting_structure": "a calculated one from the Materials Project"}, "values": {"refractive_index_at_long_wavelengths": 1.63, "electronic_permittivity": 2.65, "refractive_index_at_589_nm": 1.64, "refractive_index_at_589_nm_by_polarisation": {"at 18° from a": 1.63, "along b": 1.63, "at 33° from c": 1.66}, "birefringence_at_long_wavelengths": 0.033, "birefringence_at_589_nm": 0.034, "abbe_number": 66, "onset_of_direct_absorption_at_1_per_μm_eV": 4.92, "onset_above_band_gap_eV": 0.68, "onset_of_direct_absorption_at_10_per_μm_eV": 7.1, "direct_absorption_at_589_nm_per_μm": 0, "efficiency_of_an_ideal_solar_cell_0.5_μm_thick_by_direct_absorption_percent": 0.0}, "measured": ["Measured: refractive index 1.631 (at 589 nm, greatest principal value).", "Measured: refractive index 1.581 (at 589 nm, least principal value).", "Measured: refractive index 1.6 (at 589 nm, middle principal value)."], "ground_state": {"method": "r²SCAN+U+rVV10", "program": "dft", "energy_above_hull_meV_per_atom": 0, "magnetic_order": "ferrimagnetic", "kind_of_order_is_decided_in_this_method": false}, "notes_on_the_results": {"notes": ["Every transition is moved up by 1.13 eV, which makes the least direct gap 4.63 eV, as in HSE06. The band gap in HSE06 is 4.24 eV, and without a phonon or the flip of a spin nothing is absorbed between the two.", "The transition across r²SCAN+U+rVV10's least direct gap, at the zone-boundary point k = (1, 0, −0.5), is weak: its Kane energy 2|p|²/m is 0.02 eV, as a mean over polarisations. That is summed over the 2 transitions within about 0.03 eV of the lowest. No transition at that point up to 3.0 eV higher has a mean Kane energy of 1 eV.", "Some polarisation reaches 1 per μm at 4.68 eV, and at 4.98 eV all of them do, a spread of 0.30 eV. The first polarisation lies along b and the last at 35° from a, 90° apart. In between, the strongest absorption falls back to 1.0 per μm, at 4.90 eV.", "Up to 12 eV, the mean ε₂, smoothed, has peaks of 0.15 at 5.1 eV, 0.35 at 6.5 eV and 0.81 at 7.9 eV.", "The remaining notes are on the crystal's structure and ground state.", "The magnetic order is undecided, since the lowest states are too close to rank with confidence.", "The gap depends on the order: in r²SCAN+U+rVV10 and on the same k-points, another state, with opposed spins and no net moment, has a gap that is 0.11 eV wider."]}, "run_times": {"this_property": ["HSE06 single point with band energies (37 atoms, 24 k-points, bands at 3 k-points, spin-polarised): 71 s on 16 vCPUs (AMD EPYC).", "r²SCAN+U+rVV10 single point with independent-particle optics, 2 runs (37 atoms, 160 k-points, spin-polarised): 89 s (1 k-point for the optics, 65 empty bands) and 18 min (94 empty bands) on 16 vCPUs (AMD EPYC).", "Together these used 5.4 vCPU-hours."]}}